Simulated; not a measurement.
{"material": "SrHfO₃/La₀.₅Bi₀.₅Ga₀.₅In₀.₅O₃ on SrHfO₃(001)", "family": "junctions of perovskite oxides", "design": {"substrate": "SrHfO3", "face": "001", "first": "SrHfO3", "second": "La0.5Bi0.5Ga0.5In0.5O3"}, "junction": "SrHfO₃/La₀.₅Bi₀.₅Ga₀.₅In₀.₅O₃ on SrHfO₃(001)", "structure": "perovskite", "substrate": "SrHfO₃", "face": "(001)", "method": {"program": "dft", "version": "0.2.0 for most permittivities and relaxations of superlattices", "settings": "PAW at 520 eV. Each layer is relaxed in r²SCAN as a strained bulk crystal. Its band edges are those of a dielectric-dependent hybrid, which is PBE0 with its share of exact exchange set once to the inverse of the layer's electronic permittivity in r²SCAN. r²SCAN adds the shifts from a finer k-mesh and from spin–orbit coupling. The potentials at the atoms of an r²SCAN superlattice line up the two layers, whose middles are held while the interfaces relax, and the barriers are the mean of its two interfaces'."}, "check_against_measurements": {"summary": "The barrier for holes was compared with five measured junctions (Schafranek et al., 2011; Treske et al., 2015; Baniecki et al., 2017; Kim et al., 2019; Hoffmann et al., 2026), which are too few for a verdict. Two of the five are photoemission values that their authors think 0.3 and 0.4 eV too small, and two more junctions were left out since laboratories disagree. Its mean error was 0.58 eV in a value, more than the measured values' mean size of 0.34 eV, and 0.43 eV in a change between two junctions, which beats predicting no change (0.73 eV) only through one of the five. Two barriers calculated as 1.1 eV were measured as 0.16 and 0.30 eV, and one calculated as −0.54 eV as 0.15 eV. HSE06, which hadn't been chosen beforehand, did better on the same five, with 0.37 eV in a value and 0.16 eV in a change. The barrier for electrons did worse than predicting no change, with a mean error of 1.2 eV on six junctions, whose values were derived from valence offsets and gaps, or from tunnelling fits that their authors call underestimates (Kim et al., 2017 and 2019; Cho et al., 2021). Alloys and the gaps are unchecked.", "properties": {"barrier for holes": {"bar": "missed, with too few cases, an error in a change of 0.43 eV, against a bar of 0.35 and 0.73 for predicting no change, and an error in a value of 0.58 eV, against a bar of 0.17", "least_change_taken_as_resolved": "0.75 eV"}}, "failed": {"barrier for electrons": "an error in a change of 0.83 eV, against a bar of 0.13 and 0.27 for predicting no change"}}, "warnings": "An alloy is one small ordered cell, the interfaces are undoped, and the atoms don't vibrate. Whether a layer could be grown, or would relax its strain, separate or take another structure, is untested. Each bulk layer keeps a centre of inversion, so a ferroelectric is calculated unpolarised. The superlattice's free planes can polarise. In five junctions with a titanate, barring their moves in the plane changed the r²SCAN line-up by up to 0.05 eV. Relaxed in the DFT code's r²SCAN, eleven alloys' lattice constants lay from 0.1% below to 0.8% above the interpolated ones, so an alloy's strains can be out by that much. Two B cations in equal amounts are in rock-salt order, whose gap may be far from a random alloy's. The layers share an AO plane at one interface and a BO₂ plane at the other, and the barriers are the mean of the two. Those planes leave no charge even where the cations' valences differ, so any electron gas is left out.", "definitions": "The barrier for electrons is the second layer's conduction edge less the first's, and that for holes is the first's valence edge less the second's. Of the four methods, the last is the result, and the only one that the check against measurements speaks of. The substrate only sets the lattice in the plane. Strain is positive under tension, against a lattice that in an alloy is interpolated linearly between calculated ones.", "barriers_from_the_first_layer_into_the_second_eV": {"r²SCAN": {"electrons": -0.665, "holes": -0.502}, "HSE06": {"electrons": -0.805, "holes": -0.709}, "dielectric-dependent hybrid": {"electrons": -0.971, "holes": -0.993}, "that hybrid with spin–orbit coupling": {"electrons": -1.573, "holes": -0.943}}, "calculated_alignment": "straddling (type I)", "layers": [{"material": "SrHfO₃", "is_an_ordered_model_of_an_alloy": false, "strains_along_the_cell_vectors_in_the_plane_percent": [0.0, 0.0], "principal_strains_in_the_plane_percent": [0.0, 0.0], "strain_along_the_growth_percent": -0.1, "mean_bonds_A": {"Hf–O": 2.082}, "mean_B_O_B_angles_degrees": {"in the plane": 158.0, "across the plane": 157.3}, "electronic_permittivity_r2scan": 4.08, "share_of_exact_exchange": 0.245, "orbitals_of_the_edges_r2scan": {"valence": {"O 2p": 0.979, "Hf 5p": 0.009, "Hf 4f": 0.009}, "conduction": {"O 2p": 0.023, "Hf 5d": 0.977}}, "gap_eV": {"r²SCAN": 4.762, "HSE06": 5.842, "dielectric-dependent hybrid": 6.542, "that hybrid with spin–orbit coupling": 6.437}, "structure_before_relaxing_A": {"symbols": ["O", "O", "O", "O", "O", "O", "O", "O", "O", "O", "O", "O", "Hf", "Hf", "Hf", "Hf", "Sr", "Sr", "Sr", "Sr"], "cell": [[5.78, 0.0, 0.0], [0.0, 5.78, 0.0], [0.0, 0.0, 8.174]], "positions": [[1.3005, 1.5895, -0.204354], [4.1905, 1.3005, 0.204354], [1.5895, 4.4795, -0.204354], [4.4795, 4.1905, 0.204354], [0.288995, 0.0, 2.0435], [2.601005, 2.89, 2.0435], [1.3005, 1.5895, 4.291354], [4.1905, 1.3005, 3.882646], [1.5895, 4.4795, 4.291354], [4.4795, 4.1905, 3.882646], [-0.288995, 0.0, 6.1305], [3.178995, 2.89, 6.1305], [0.0, 0.0, 0.0], [2.89, 2.89, 0.0], [0.0, 0.0, 4.087], [2.89, 2.89, 4.087], [2.89, 0.0, 2.0435], [0.0, 2.89, 2.0435], [2.89, 0.0, 6.1305], [0.0, 2.89, 6.1305]]}, "structure_after_relaxing_A": {"symbols": ["O", "O", "O", "O", "O", "O", "O", "O", "O", "O", "O", "O", "Hf", "Hf", "Hf", "Hf", "Sr", "Sr", "Sr", "Sr"], "cell": [[5.78, 0.0, 0.0], [0.0, 5.78, 0.0], [0.0, 0.0, 8.165971]], "positions": [[1.258834, 1.631939, 7.868337], [4.148834, 1.258061, 0.297634], [1.631166, 4.521939, 7.868337], [4.521166, 4.148061, 0.297634], [0.401186, 0.085236, 2.041493], [2.488814, 2.975236, 2.041493], [1.258834, 1.631939, 4.380619], [4.148834, 1.258061, 3.785352], [1.631166, 4.521939, 4.380619], [4.521166, 4.148061, 3.785352], [5.378814, -0.085236, 6.124478], [3.291186, 2.804764, 6.124478], [0.0, -0.0, 0.0], [2.89, 2.89, 0.0], [0.0, -0.0, 4.082985], [2.89, 2.89, 4.082985], [2.920669, -0.14694, 2.041493], [-0.030669, 2.74306, 2.041493], [2.859331, 0.14694, 6.124478], [0.030669, 3.03694, 6.124478]]}}, {"material": "La₀.₅Bi₀.₅Ga₀.₅In₀.₅O₃", "is_an_ordered_model_of_an_alloy": true, "strains_along_the_cell_vectors_in_the_plane_percent": [2.19, 2.19], "principal_strains_in_the_plane_percent": [2.19, 2.19], "strain_along_the_growth_percent": -1.79, "mean_bonds_A": {"In–O": 2.185, "Ga–O": 2.023}, "mean_B_O_B_angles_degrees": {"in the plane": 148.0, "across the plane": 145.0}, "electronic_permittivity_r2scan": 5.31, "share_of_exact_exchange": 0.188, "orbitals_of_the_edges_r2scan": {"valence": {"O 2p": 0.829, "La 5d": 0.009, "La 4f": 0.005, "Bi 6s": 0.134, "Bi 6p": 0.005}, "conduction": {"O 2s": 0.074, "O 2p": 0.126, "In 5p": 0.036, "Ga 4p": 0.02, "La 5d": 0.095, "La 4f": 0.045, "Bi 6p": 0.598}}, "gap_eV": {"r²SCAN": 3.595, "HSE06": 4.327, "dielectric-dependent hybrid": 4.577, "that hybrid with spin–orbit coupling": 3.92}, "structure_before_relaxing_A": {"symbols": ["O", "O", "O", "O", "O", "O", "O", "O", "O", "O", "O", "O", "In", "Ga", "Ga", "In", "La", "Bi", "La", "Bi"], "cell": [[5.78, 0.0, 0.0], [0.0, 5.78, 0.0], [0.0, 0.0, 7.895591]], "positions": [[1.3005, 1.5895, -0.197385], [4.1905, 1.3005, 0.197385], [1.5895, 4.4795, -0.197385], [4.4795, 4.1905, 0.197385], [0.289008, 0.0, 1.973898], [2.600992, 2.89, 1.973898], [1.3005, 1.5895, 4.14518], [4.1905, 1.3005, 3.750411], [1.5895, 4.4795, 4.14518], [4.4795, 4.1905, 3.750411], [-0.289008, 0.0, 5.921693], [3.179008, 2.89, 5.921693], [0.0, 0.0, 0.0], [2.89, 2.89, 0.0], [0.0, 0.0, 3.947795], [2.89, 2.89, 3.947795], [2.89, 0.0, 1.973898], [0.0, 2.89, 1.973898], [2.89, 0.0, 5.921693], [0.0, 2.89, 5.921693]]}, "structure_after_relaxing_A": {"symbols": ["O", "O", "O", "O", "O", "O", "O", "O", "O", "O", "O", "O", "In", "Ga", "Ga", "In", "La", "Bi", "La", "Bi"], "cell": [[5.78, 0.0, 0.0], [0.0, 5.78, 0.0], [0.042923, -0.025428, 7.856124]], "positions": [[1.272349, 1.752638, 7.399134], [3.951269, 1.199338, 0.35491], [1.871654, 4.555235, 7.501214], [4.550574, 4.001934, 0.45699], [0.549988, 0.204618, 2.055226], [2.261959, 3.042212, 1.883254], [1.088683, 1.694437, 4.35075], [4.095237, 1.074547, 3.589271], [1.727687, 4.680025, 4.266852], [4.73424, 4.060135, 3.505374], [5.272935, -0.230046, 5.800898], [3.560964, 2.71236, 5.97287], [0.0, -0.0, -0.0], [2.89, 2.89, 0.0], [0.021462, -0.012714, 3.928062], [2.911462, 2.877286, 3.928062], [2.931709, -0.261553, 1.955964], [-0.039616, 2.647271, 1.980296], [2.891215, 0.236125, 5.90016], [0.082539, 3.107301, 5.875828]]}}], "superlattice": {"thicknesses_A": {"La₀.₅Bi₀.₅Ga₀.₅In₀.₅O₃": 21.6, "SrHfO₃": 26.5}, "atoms_held": [1, 3, 6, 8, 11, 14, 17, 20, 23, 26, 29, 31, 34, 36, 39, 42, 45, 48, 51, 53, 56, 59, 63, 66, 70, 73, 76, 79, 82, 85, 89, 92, 95, 98, 102, 105, 108, 111, 115, 118], "structure_before_relaxing_A": {"symbols": ["O", "O", "O", "O", "O", "O", "O", "O", "O", "O", "O", "O", "O", "O", "O", "O", "O", "O", "O", "O", "O", "O", "O", "O", "O", "O", "O", "O", "O", "O", "O", "O", "O", "In", "In", "In", "Ga", "Ga", "Ga", "Ga", "Ga", "In", "In", "In", "La", "La", "La", "Bi", "Bi", "Bi", "La", "La", "Bi", "Bi", "Bi", "O", "O", "O", "O", "O", "O", "O", "O", "O", "O", "O", "O", "O", "O", "O", "O", "O", "O", "O", "O", "O", "O", "O", "O", "O", "O", "O", "O", "O", "O", "O", "O", "O", "O", "O", "O", "O", "O", "O", "Hf", "Hf", "Hf", "Hf", "Hf", "Hf", "Hf", "Hf", "Hf", "Hf", "Hf", "Hf", "Hf", "Sr", "Sr", "Sr", "Sr", "Sr", "Sr", "Sr", "Sr", "Sr", "Sr", "Sr", "Sr", "Sr"], "cell": [[5.78, 0.0, 0.0], [0.0, 5.78, 0.0], [0.118038, -0.069927, 48.143747]], "positions": [[1.347464, 1.708139, 47.686757], [1.272349, 1.752638, 7.399134], [1.315272, 1.72721, 15.255258], [3.994192, 1.17391, 8.211034], [4.037115, 1.148482, 16.067158], [1.946769, 4.510736, 47.788837], [1.871654, 4.555235, 7.501214], [1.914577, 4.529807, 15.357338], [4.593497, 3.976506, 8.313114], [4.63642, 3.951078, 16.169238], [0.549988, 0.204618, 2.055226], [0.592911, 0.17919, 9.91135], [0.635834, 0.153762, 17.767474], [2.261959, 3.042212, 1.883254], [2.304882, 3.016784, 9.739378], [2.347805, 2.991356, 17.595502], [1.088683, 1.694437, 4.35075], [1.131606, 1.669009, 12.206874], [1.174529, 1.643581, 20.062998], [4.095237, 1.074547, 3.589271], [4.13816, 1.049119, 11.445395], [4.181083, 1.023691, 19.301519], [1.727687, 4.680025, 4.266852], [1.77061, 4.654597, 12.122976], [1.813533, 4.629169, 19.9791], [4.73424, 4.060135, 3.505374], [4.777163, 4.034707, 11.361498], [4.820086, 4.009279, 19.217622], [5.272935, 5.549954, 5.800898], [5.315858, 5.524526, 13.657022], [3.560964, 2.71236, 5.97287], [3.603887, 2.686932, 13.828994], [3.64681, 2.661504, 21.685118], [-0.0, -0.0, 0.0], [0.042923, 5.754572, 7.856124], [0.085846, 5.729144, 15.712248], [2.932923, 2.864572, 7.856124], [2.975846, 2.839144, 15.712248], [0.021462, 5.767286, 3.928062], [0.064385, 5.741858, 11.784186], [0.107308, 5.71643, 19.64031], [2.911462, 2.877286, 3.928062], [2.954385, 2.851858, 11.784186], [2.997308, 2.82643, 19.64031], [2.931709, 5.518447, 1.955964], [2.974632, 5.493019, 9.812088], [3.017555, 5.467591, 17.668212], [5.740384, 2.647271, 1.980296], [5.783307, 2.621843, 9.83642], [0.04623, 2.596415, 17.692544], [2.891215, 0.236125, 5.90016], [2.934138, 0.210697, 13.756284], [0.082539, 3.107301, 5.875828], [0.125462, 3.081873, 13.731952], [0.168385, 3.056445, 21.588076], [1.376872, 1.562012, 23.3482], [1.376872, 1.562012, 31.514171], [1.376872, 1.562012, 39.680142], [4.266872, 1.188134, 23.943468], [4.266872, 1.188134, 32.109439], [4.266872, 1.188134, 40.27541], [4.148834, 1.258061, 0.297634], [1.749204, 4.452012, 23.3482], [1.749204, 4.452012, 31.514171], [1.749204, 4.452012, 39.680142], [4.639204, 4.078134, 23.943468], [4.639204, 4.078134, 32.109439], [4.639204, 4.078134, 40.27541], [4.521166, 4.148061, 0.297634], [0.519224, 0.015309, 25.687327], [0.519224, 0.015309, 33.853298], [0.519224, 0.015309, 42.019269], [2.606852, 2.905309, 25.687327], [2.606852, 2.905309, 33.853298], [2.606852, 2.905309, 42.019269], [1.376872, 1.562012, 28.026453], [1.376872, 1.562012, 36.192424], [1.376872, 1.562012, 44.358395], [4.266872, 1.188134, 27.431186], [4.266872, 1.188134, 35.597157], [4.266872, 1.188134, 43.763128], [1.749204, 4.452012, 28.026453], [1.749204, 4.452012, 36.192424], [1.749204, 4.452012, 44.358395], [4.639204, 4.078134, 27.431186], [4.639204, 4.078134, 35.597157], [4.639204, 4.078134, 43.763128], [5.496852, 5.624837, 21.604341], [5.496852, 5.624837, 29.770312], [5.496852, 5.624837, 37.936283], [5.496852, 5.624837, 46.102254], [3.409224, 2.734837, 29.770312], [3.409224, 2.734837, 37.936283], [3.409224, 2.734837, 46.102254], [0.118038, 5.710073, 23.645834], [0.118038, 5.710073, 31.811805], [0.118038, 5.710073, 39.977776], [3.008038, 2.820073, 23.645834], [3.008038, 2.820073, 31.811805], [3.008038, 2.820073, 39.977776], [2.89, 2.89, 0.0], [0.118038, 5.710073, 27.728819], [0.118038, 5.710073, 35.89479], [0.118038, 5.710073, 44.060761], [3.008038, 2.820073, 27.728819], [3.008038, 2.820073, 35.89479], [3.008038, 2.820073, 44.060761], [3.038707, 5.563133, 25.687327], [3.038707, 5.563133, 33.853298], [3.038707, 5.563133, 42.019269], [0.087369, 2.673133, 25.687327], [0.087369, 2.673133, 33.853298], [5.867369, 2.673133, 42.019269], [2.977369, 0.077013, 21.604341], [2.977369, 0.077013, 29.770312], [2.977369, 0.077013, 37.936283], [2.977369, 0.077013, 46.102254], [0.148707, 2.967013, 29.770312], [0.148707, 2.967013, 37.936283], [0.148707, 2.967013, 46.102254]]}, "structure_after_relaxing_A": {"symbols": ["O", "O", "O", "O", "O", "O", "O", "O", "O", "O", "O", "O", "O", "O", "O", "O", "O", "O", "O", "O", "O", "O", "O", "O", "O", "O", "O", "O", "O", "O", "O", "O", "O", "In", "In", "In", "Ga", "Ga", "Ga", "Ga", "Ga", "In", "In", "In", "La", "La", "La", "Bi", "Bi", "Bi", "La", "La", "Bi", "Bi", "Bi", "O", "O", "O", "O", "O", "O", "O", "O", "O", "O", "O", "O", "O", "O", "O", "O", "O", "O", "O", "O", "O", "O", "O", "O", "O", "O", "O", "O", "O", "O", "O", "O", "O", "O", "O", "O", "O", "O", "O", "Hf", "Hf", "Hf", "Hf", "Hf", "Hf", "Hf", "Hf", "Hf", "Hf", "Hf", "Hf", "Hf", "Sr", "Sr", "Sr", "Sr", "Sr", "Sr", "Sr", "Sr", "Sr", "Sr", "Sr", "Sr", "Sr"], "cell": [[5.78, 0.0, 0.0], [0.0, 5.78, 0.0], [0.118038, -0.069927, 48.143747]], "positions": [[1.311194, 1.661089, 47.824052], [1.272349, 1.752638, 7.399134], [1.27606, 1.742625, 15.293317], [3.994192, 1.17391, 8.211034], [3.996828, 1.12586, 16.041084], [1.916659, 4.529007, 47.831135], [1.871654, 4.555235, 7.501214], [1.882213, 4.51998, 15.351046], [4.593497, 3.976506, 8.313114], [4.566838, 3.99589, 16.188394], [0.542576, 0.23398, 2.086083], [0.592911, 0.17919, 9.91135], [0.61231, 0.185072, 17.744805], [2.269186, 3.040608, 1.965362], [2.304882, 3.016784, 9.739378], [2.379034, 2.966544, 17.599255], [1.059612, 1.736632, 4.331978], [1.131606, 1.669009, 12.206874], [1.093568, 1.714915, 19.8739], [4.097946, 1.098366, 3.590049], [4.13816, 1.049119, 11.445395], [4.177747, 0.985918, 19.296652], [1.725044, 4.707208, 4.295478], [1.77061, 4.654597, 12.122976], [1.706004, 4.563369, 19.984137], [4.724555, 4.077405, 3.546386], [4.777163, 4.034707, 11.361498], [4.86, 3.972183, 19.389159], [5.268733, 5.573063, 5.814339], [5.315858, 5.524526, 13.657022], [3.562639, 2.712018, 5.99212], [3.603887, 2.686932, 13.828994], [3.594115, 2.768057, 21.654109], [0.004795, -0.043443, -0.039698], [0.042923, 5.754572, 7.856124], [0.058952, 5.704759, 15.698286], [2.932923, 2.864572, 7.856124], [3.003467, 2.847141, 15.709085], [0.012557, 5.737408, 3.943217], [0.064385, 5.741858, 11.784186], [0.105366, 5.782066, 19.66119], [2.924618, 2.906101, 3.971163], [2.954385, 2.851858, 11.784186], [2.995148, 2.783958, 19.643035], [2.938818, 5.5354, 1.964178], [2.974632, 5.493019, 9.812088], [3.026609, 5.455342, 17.65905], [5.786757, 2.54214, 2.04244], [5.783307, 2.621843, 9.83642], [0.170613, 2.499265, 17.718952], [2.896152, 0.242774, 5.911313], [2.934138, 0.210697, 13.756284], [0.082062, 3.113257, 5.885197], [0.125462, 3.081873, 13.731952], [0.097918, 3.271809, 21.355501], [1.474264, 1.539088, 23.324544], [1.376872, 1.562012, 31.514171], [1.377876, 1.554784, 39.664232], [4.335054, 1.254411, 23.995119], [4.266872, 1.188134, 32.109439], [4.267603, 1.187347, 40.265757], [4.024972, 1.188815, 0.374704], [1.7666, 4.471104, 23.372187], [1.749204, 4.452012, 31.514171], [1.745051, 4.444915, 39.669229], [4.618228, 4.174279, 24.004415], [4.639204, 4.078134, 32.109439], [4.631591, 4.076963, 40.2679], [4.539449, 4.028142, 0.446397], [0.557255, 0.04542, 25.691822], [0.519224, 0.015309, 33.853298], [0.526814, 0.012393, 42.000494], [2.614671, 2.913398, 25.698174], [2.606852, 2.905309, 33.853298], [2.588089, 2.888406, 41.998041], [1.405016, 1.570765, 28.045237], [1.376872, 1.562012, 36.192424], [1.380497, 1.544032, 44.347898], [4.298821, 1.223963, 27.435442], [4.266872, 1.188134, 35.597157], [4.267483, 1.186516, 43.721664], [1.755293, 4.462189, 28.034561], [1.749204, 4.452012, 36.192424], [1.739639, 4.428112, 44.32867], [4.64484, 4.111758, 27.428972], [4.639204, 4.078134, 35.597157], [4.62033, 4.071686, 43.705242], [5.489609, 5.540513, 21.587153], [5.502649, 5.634572, 29.770775], [5.496852, 5.624837, 37.936283], [5.443587, 5.551612, 46.036531], [3.421967, 2.748435, 29.775201], [3.409224, 2.734837, 37.936283], [3.436222, 2.707594, 46.071754], [0.148356, 5.766182, 23.668562], [0.118038, 5.710073, 31.811805], [0.117216, 5.705538, 39.971483], [3.032377, 2.85725, 23.676547], [3.008038, 2.820073, 31.811805], [3.004941, 2.81496, 39.963839], [2.868077, 2.864681, -0.083822], [0.13636, 5.734574, 27.733727], [0.118038, 5.710073, 35.89479], [0.105503, 5.699597, 44.043786], [3.023223, 2.84096, 27.737281], [3.008038, 2.820073, 35.89479], [3.003396, 2.811082, 44.01514], [3.07004, 5.603393, 25.693412], [3.038707, 5.563133, 33.853298], [3.03393, 5.555203, 41.993873], [0.098281, 2.725248, 25.681757], [0.087369, 2.673133, 33.853298], [5.860841, 2.661406, 41.995405], [2.991594, 0.120702, 21.653753], [2.984756, 0.084929, 29.775565], [2.977369, 0.077013, 37.936283], [2.967585, 0.07922, 46.034868], [0.157484, 2.976744, 29.770724], [0.148707, 2.967013, 37.936283], [0.149655, 2.983264, 46.055636]]}}, "run_times": ["r²SCAN relaxation of a strained layer in the DFT code, 4 runs (20 atoms): 47 to 141 s each on 16 vCPUs (Intel Xeon).", "r²SCAN bands and permittivity of a strained layer in the DFT code, 2 runs (20 atoms): 124 to 150 s each on 16 vCPUs (Intel Xeon).", "r²SCAN, HSE06, dielectric-dependent hybrid and spin–orbit levels of a strained layer in the DFT code, 2 runs (20 atoms): 177 to 284 s each on 16 vCPUs (AMD EPYC, Intel Xeon).", "r²SCAN relaxation of the superlattice (120 atoms): 504 s on 16 vCPUs (Intel Xeon)."]}